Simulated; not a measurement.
{"formula": "Ba3Ir2Zn7", "space_group": "I4/mmm", "property": "electric field gradients and quadrupole couplings", "method": {"name": "r²SCAN", "program": "dft", "known_error": "These runs use's own PAW data, which differ from the ground state's."}, "notes": ["The gradients are for atoms at rest. Vzz is the tensor's principal value of largest size. A coupling is the size of eQVzz/h, for the isotope's tabulated quadrupole moment Q (Stone, IAEA, INDC(NDS)-0833, 2021). A site's number counts its element's sites in the structure's order.", "Spin–orbit coupling is left out, which can move the gradients at and beside Ir. In our tests it moved some heavy elements' by next to nothing, and Bi's in Bi₂Se₃ by over half."], "values": {"sites": {"Ba1": {"Vzz_1e21_V_per_m2": 2.07, "asymmetry": 0.0, "isotope": "137Ba", "quadrupole_coupling_size_MHz": 11.8, "highest_NQR_line_MHz": 5.9}, "Ba2": {"Vzz_1e21_V_per_m2": -5.13, "asymmetry": 0.0, "isotope": "137Ba", "quadrupole_coupling_size_MHz": 29.3, "highest_NQR_line_MHz": 14.6}, "Ir": {"Vzz_1e21_V_per_m2": 14.6, "asymmetry": 0.0, "Vzz_axis": "along c (towards a neighbouring Zn)", "isotope": "191Ir", "quadrupole_coupling_size_MHz": 288, "highest_NQR_line_MHz": 144}, "Zn1": {"Vzz_1e21_V_per_m2": -12.8, "asymmetry": 0.0, "isotope": "67Zn", "quadrupole_coupling_size_MHz": 37.8, "highest_NQR_line_MHz": 11.3}, "Zn2": {"Vzz_1e21_V_per_m2": -11.5, "asymmetry": 0.0, "isotope": "67Zn", "quadrupole_coupling_size_MHz": 34.0, "highest_NQR_line_MHz": 10.2}, "Zn3": {"Vzz_1e21_V_per_m2": -16.1, "asymmetry": 0.09, "isotope": "67Zn", "quadrupole_coupling_size_MHz": 47.4, "highest_NQR_line_MHz": 14.2}}}, "structure": {"cell": {"a": 4.889, "c": 26.445}, "sites": [["Ba", "2a", 0, 0, 0], ["Ba", "4e", 0, 0, 0.1817], ["Ir", "4e", 0, 0, 0.4084], ["Zn", "2b", 0, 0, 0.5], ["Zn", "4e", 0, 0, 0.318], ["Zn", "8g", 0, 0.5, 0.0909]], "relaxed_in": "r²SCAN", "starting_structure": "a calculated one from the Alexandria database"}, "ground_state": {"method": "r²SCAN", "program": "dft", "energy_above_hull_meV_per_atom": 47, "magnetic_order": "none"}, "notes_on_the_results": {"notes": ["By Löwdin's projections in the DFT code, Ir's d orbitals hold 8.58 electrons, and dxy + dx²−y² − (dxz + dyz)/2 − dz² is 0.00, with z along the axis of Vzz. These counts move charge from anions to cations, so they compare only between sites with like neighbours, and to about 0.03 electron. A positive imbalance makes Vzz more positive, but uneven p orbitals, which aren't counted, often outweigh it.", "The gradient at Ir is less sure than the known error says.", "At Ba1, Ba2, Zn1, Zn2 and Zn3, a coarser mesh of k-points may change the gradient by up to a quarter, or by 0.04 × 10²¹ V/m² where it is small."]}, "run_times": {"this_property": ["r²SCAN single point with electric field gradients (12 atoms, 675 k-points): 71 s on 4 vCPUs (Intel Xeon).", "r²SCAN single point with electric field gradients on a coarser k-mesh as a check (12 atoms, 288 k-points): 18 s on 4 vCPUs (Intel Xeon).", "r²SCAN single point (12 atoms, 288 k-points): 60 s on 4 vCPUs (AMD EPYC).", "Together these used 9.9 vCPU-minutes."]}}